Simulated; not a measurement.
{"formula": "TiSe2", "space_group": "P-3m1", "property": "the optical frequencies, with the atoms that move in each", "method": {"name": "lattice dynamics at Γ, starting from the crystal as relaxed in r²SCAN+rVV10", "program": "our DFT code", "run_in": "r²SCAN+rVV10", "as_run": ["Our DFT code calculated the vibrations at Γ from displacements in r²SCAN+rVV10, for the relaxed crystal."], "in_general": "The harmonic frequencies at the zone centre of the primitive cell are calculated in the ground state's own method and magnetic order, for a metal or an insulator. They leave out the longitudinal shift, anharmonicity and the rest of the zone, so they can't show that a crystal is stable. Against 15 or more crystals' measurements, r²SCAN's and HSE06's highest frequency was typically 2 or 3% off, more if soft. Our DFT code gives the force constants, or VASP the forces on displaced atoms, from which our own scripts take them. The scripts impose the crystal's symmetry and the acoustic sum rule, and find the modes."}, "notes": ["Our DFT code calculated the vibrations at Γ from displacements in r²SCAN+rVV10, for the relaxed crystal."], "structure": {"cell": {"a": 3.543, "c": 6.083}, "sites": [["Ti", "1a", 0, 0, 0], ["Se", "2d", "1/3", "2/3", 0.2501]], "relaxed_in": "r²SCAN+rVV10", "starting_structure": "a measured one from the Crystallography Open Database"}, "values": {"lowest_optical_vibration_at_Γ_in_cm⁻¹": 132, "highest_vibration_at_Γ_without_the_longitudinal_shift_in_cm⁻¹": 302}, "notes_on_the_results": {"notes": ["Optical vibrations at Γ in cm⁻¹, each with the element that has the largest share of its kinetic energy: 132 (×2, 77% Ti), 144 (×2, 100% Se), 203 (100% Se), 302 (77% Ti).", "Each element's frequency in cm⁻¹, if one of its atoms moved in every primitive cell, all in step, with the other atoms held, as a root mean square over sites and directions: Ti 179 and Se 137. That leaves out the forces between an atom and its own copies, the nearest 3.5 Å away, so an atom that moved alone could be far faster. The root mean square of all the frequencies at Γ, with the three acoustic ones as zero, is 152 cm⁻¹."]}, "run_times": {"this_calculation": ["Our DFT code, r²SCAN+rVV10 finite-difference Γ-point phonons with their ground state (3 atoms, 3,600 k-points): 37 s on 16 vCPUs (AMD EPYC)."]}}